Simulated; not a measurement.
{"title": "Infrared bands before and after a step. First ligand exchange, on hydroxylated α-Al₂O₃(0001), with 15.3 bridging OH per nm²: RuCp₂ binds at O–H and loses Cp as CpH", "sort": "first ligand exchange", "process": "Steps of this sort occur in a precursor's half-cycle of atomic layer deposition. These molecules and this surface are one of many combinations that were calculated for comparison, and need not be a working process.", "equation": "O–H* + RuCp₂ → O–Ru(C₅H₅)* + CpH", "notation": "A star marks what is bound to the surface. Cp is cyclopentadienyl.", "surface": "hydroxylated α-Al₂O₃(0001), with 15.3 bridging OH per nm²", "molecules": ["RuCp₂, bis(cyclopentadienyl)ruthenium", "CpH, cyclopentadiene"], "series": [{"series": "on several surfaces: RuCp₂ binds at X–H and loses Cp as CpH", "what_changes": "the surface", "here": "hydroxylated α-Al₂O₃(0001), with 15.3 bridging OH per nm²"}, {"series": "on hydroxylated α-Al₂O₃(0001), with 15.3 bridging OH per nm²: M(C₅H₅)₂ binds at O–H and loses Cp as CpH", "what_changes": "the central atom M", "here": "Ru"}, {"series": "on hydroxylated α-Al₂O₃(0001), with 15.3 bridging OH per nm²: RuL₂ binds at O–H and loses L as HL", "what_changes": "the ligand L", "here": "Cp"}], "method": {"structures": "The slab was cut from the bulk crystal, with 4 Al–O₃–Al layers, of which the lowest is held. Each outer Al was replaced by three H. Its back is bare and relaxed. The cell has r²SCAN+rVV10's own lattice constants. A learned potential (or in a few steps a rule) proposed the step's product, and r²SCAN+rVV10 in our DFT code relaxed it and the surface before the step. Lower forms may exist. The periodic cell is 12.58 by 12.58 Å at 120°, with about 10 Å of vacuum along z. For this record each method relaxed all but the 35 held atoms again, in that same cell, by our quasi-Newton optimiser on VASP's forces, to 0.015 eV/Å unless a doubt says otherwise.", "dft": "Plane-wave PAW DFT in VASP 6.6.1, with a cutoff of 520 eV, the Γ point alone, Gaussian smearing of 0.01 eV, a dipole correction, and no spin unless a note says so. A value is r²SCAN+rVV10's unless it names another method.", "vibrations": "Each method's force constants are from central differences of its forces, at ±0.03 Å, or ±0.015 Å for an H on C, N, O, F or another H. Only the atoms whose positions are listed move: the added and the reacting groups, some other groups whose bond to H the step stretches, shortens or turns, and some of the atoms that hold them. The others are held in place, and atoms that a translation of the slab relates share their constants.", "bands": "A band gathers nearby modes with one assignment, and gives their summed intensity and their mean wavenumber, weighted by the intensities of r²SCAN+rVV10's modes. Another method's modes, and those with every moving H replaced by D, are matched by overlap, and left out where that is poor. Modes under 300 cm⁻¹ aren't given, nor the slab's own, nor most that are dark because like groups move out of phase. A band's coupling is the kinetic energy that the held neighbours would have as free masses, as a share of its own. It's stated from 4%, where the band is less sure, and the band is left out from 8%, or from 30% for a ligand's own motion. Some that are given still lie among the slab's own phonons, and would mix with them.", "assignments": "Our code makes the assignments, by each bond's share of the potential energy and the bends' kinetic energies. Shares are rough for bends, and for bonds in a ring or a bridge, so a name with a share under half is unsure too. “On” lists a group's bonded neighbours, and a dash says nothing of a bond's order. Symmetric and antisymmetric compare a bridge's bonds to like atoms, and otherwise the like bonds of the atom that is named first. A skeletal bend changes the directions of the named atom's bonds to heavy atoms. Its share is scaled down above 1100 cm⁻¹, where such motion is mostly recoil. A group is called hydrogen-bonded if its H points towards a C, N, O or F within 2.2 Å, and weakly so within 2.6 Å. Those limits are 2.3 and 2.9 Å for a heavier chalcogen or halogen, and 1.8 and 2.05 Å for a hydride. A force constant is the Cartesian one between the bond's two atoms, along the bond, and not a valence one.", "intensities": "An intensity is the usual double-harmonic one, per mole of cells, for only the named directions of the field. The normal one is from the slope of the whole cell's dipole, so it includes the slab's screening, and is that for a field in the vacuum. That slope is found from the forces in fields of ±0.1 V/Å in PBEsol, and otherwise from the displacements. The in-plane one sums both directions, from PBEsol's Born charges by perturbation theory, with no dipole correction. These are rough on so few k-points, and what their sum misses zero by is taken off the slab's own heavy atoms. ", "anharmonicity": "“With anharmonicity” is an estimate for stretches of H, which takes each bond as a Morse oscillator whose exponent is from DFT's forces at ±0.06 Å, with one exponent for all of a carbon's H. It's rough for hydrogen-bonded groups."}, "known_errors": ["Against 27 measured bands of groups on oxides and nitrides, mostly as powders or films, r²SCAN+rVV10's wavenumbers (with anharmonicity for stretches of H, and otherwise harmonic) are a median 1.5% off, or 27 cm⁻¹, with 11 too high. 25 are within 6%, and the worst is 9% off. Of 24 differences of 20 cm⁻¹ or more between like bands, 19 have the right sign, and their median error is 60%. 2 more measured bands couldn't be matched with a calculated one. 1 hadn't finished, and couldn't turn the verdict. That missed our marks, which were a median of 2.5%, nine in ten within 6%, four signs in five, and differences to 50%.", "Intensities weren't checked on surfaces. In 21 measured bands of 8 small gases, r²SCAN+rVV10's are a median 18% off, and lie between 0.7 and 1.6 times the measured ones, which are themselves unsure by 10 to 20%.", "On 10 structures, letting one more shell of atoms move moved the bands above 1200 cm⁻¹ by a median of under 0.1% (at most 0.9%), and moved or split the lower ones by a median 0.7% (at most 7.4%). The former's intensities of over 10 km/mol changed by a median of under 1% (at most 87%).", "The former's intensities of over 10 km/mol changed by a median 3% (at most 25%).", "Wavenumbers are unscaled, and are for this one structure at rest, with its periodic images moving in phase. Overtones, Fermi resonances, line widths, temperature, other conformers and sites, and coupling to groups that are held are all left out."], "before_the_step": {"moving_atoms": "H₅O₅", "modes_given": "12 of 30", "bands": [{"assignment": "O–H stretch of OH on two Al", "at": "O121 O122", "modes": 2, "harmonic_per_cm": {"r²SCAN+rVV10": 3865, "rev-vdW-DF2": 3732, "PBEsol": 3757}, "with_anharmonicity_per_cm": 3678, "harmonic_with_D_per_cm": 2813, "bond_Å": {"r²SCAN+rVV10": 0.957, "rev-vdW-DF2": 0.968, "PBEsol": 0.968}, "force_constant_eV_per_Å2": 51.1}, {"assignment": "O–H stretch of OH on two Al", "at": "O114", "modes": 1, "harmonic_per_cm": {"r²SCAN+rVV10": 3806, "rev-vdW-DF2": 3672, "PBEsol": 3674}, "with_anharmonicity_per_cm": 3619, "harmonic_with_D_per_cm": 2769, "bond_Å": {"r²SCAN+rVV10": 0.961, "rev-vdW-DF2": 0.972, "PBEsol": 0.973}, "force_constant_eV_per_Å2": 49.2}, {"assignment": "O–H stretch of hydrogen-bonded OH on two Al", "at": "O128 O133", "modes": 2, "harmonic_per_cm": {"r²SCAN+rVV10": 3583, "rev-vdW-DF2": 3428, "PBEsol": 3402}, "with_anharmonicity_per_cm": 3374, "harmonic_with_D_per_cm": 2608, "normal_intensity_km_per_mol": {"r²SCAN+rVV10": 0.5, "rev-vdW-DF2": 0.4, "PBEsol": 0.4}, "bond_Å": {"r²SCAN+rVV10": 0.973, "rev-vdW-DF2": 0.986, "PBEsol": 0.989}, "force_constant_eV_per_Å2": 43.7, "hydrogen_bond": "2.08 Å from H to O"}, {"assignment": "bend of OH on two Al", "at": "O114 O128 O133", "modes": 5, "harmonic_per_cm": {"r²SCAN+rVV10": 932, "rev-vdW-DF2": 917, "PBEsol": 910}, "range_per_cm": [901, 963], "harmonic_with_D_per_cm": 699}, {"assignment": "bend of OH on two Al", "at": "O121 O122", "coupling_percent": 6, "modes": 2, "harmonic_per_cm": {"r²SCAN+rVV10": 789, "rev-vdW-DF2": 773, "PBEsol": 761}, "range_per_cm": [776, 804], "harmonic_with_D_per_cm": 626}], "strongest_left_out_for_their_coupling": ["Al–O stretch of OH on two Al", "bend of OH on two Al", "symmetric Al–O stretch of OH on two Al", "skeletal bend at OH on two Al"], "positions_Å": "O114 1.55 6.67 11.35; O121 0.62 4.21 11.31; O122 -0.28 8.88 11.31; O128 3.17 4.65 11.37; O133 -1.32 6.21 11.37; H135 1.95 6.38 12.18; H141 0.79 4.47 12.22; H142 -0.11 9.14 12.22; H149 -0.57 6.82 11.39; H151 3.92 5.27 11.39"}, "after_the_step": {"moving_atoms": "Al₄RuC₅H₉O₅", "modes_given": "39 of 72", "bands": [{"assignment": "O–H stretch of OH on two Al", "at": "O122", "modes": 1, "harmonic_per_cm": {"r²SCAN+rVV10": 3809, "rev-vdW-DF2": 3675, "PBEsol": 3698}, "with_anharmonicity_per_cm": 3623, "harmonic_with_D_per_cm": 2771, "bond_Å": {"r²SCAN+rVV10": 0.961, "rev-vdW-DF2": 0.972, "PBEsol": 0.972}, "force_constant_eV_per_Å2": 49.3}, {"assignment": "O–H stretch of hydrogen-bonded OH on two Al", "at": "O133", "modes": 1, "harmonic_per_cm": {"r²SCAN+rVV10": 3751, "rev-vdW-DF2": 3602, "PBEsol": 3556}, "with_anharmonicity_per_cm": 3544, "harmonic_with_D_per_cm": 2729, "normal_intensity_km_per_mol": {"r²SCAN+rVV10": 0.1, "rev-vdW-DF2": 0.2, "PBEsol": 0.5}, "bond_Å": {"r²SCAN+rVV10": 0.962, "rev-vdW-DF2": 0.973, "PBEsol": 0.977}, "force_constant_eV_per_Å2": 47.5, "hydrogen_bond": "1.95 Å from H to O"}, {"assignment": "O–H stretch of hydrogen-bonded OH on two Al and Ru", "at": "O114", "modes": 1, "harmonic_per_cm": {"r²SCAN+rVV10": 3644, "rev-vdW-DF2": 3481, "PBEsol": 3442}, "with_anharmonicity_per_cm": 3432, "harmonic_with_D_per_cm": 2653, "bond_Å": {"r²SCAN+rVV10": 0.968, "rev-vdW-DF2": 0.98, "PBEsol": 0.984}, "force_constant_eV_per_Å2": 45.3, "hydrogen_bond": "1.95 Å from H to O"}, {"assignment": "O–H stretch of hydrogen-bonded OH on two Al and Ru", "at": "O128", "modes": 1, "harmonic_per_cm": {"r²SCAN+rVV10": 3511, "rev-vdW-DF2": 3346, "PBEsol": 3317}, "with_anharmonicity_per_cm": 3294, "harmonic_with_D_per_cm": 2556, "bond_Å": {"r²SCAN+rVV10": 0.978, "rev-vdW-DF2": 0.991, "PBEsol": 0.994}, "force_constant_eV_per_Å2": 41.9, "hydrogen_bond": "2.04 Å from H to O"}, {"assignment": "C–H stretch of CH on two C and Ru", "at": "C166 C167 C168 C169 C170", "modes": 5, "harmonic_per_cm": {"r²SCAN+rVV10": 3189, "rev-vdW-DF2": 3102, "PBEsol": 3118}, "range_per_cm": [3168, 3209], "with_anharmonicity_per_cm": 3060, "harmonic_with_D_per_cm": 2363, "normal_intensity_km_per_mol": {"r²SCAN+rVV10": 4.7, "rev-vdW-DF2": 5.6, "PBEsol": 4.9}, "in_plane_intensity_km_per_mol": {"PBEsol": 70}, "bond_Å": {"r²SCAN+rVV10": 1.082, "rev-vdW-DF2": 1.091, "PBEsol": 1.093}, "force_constant_eV_per_Å2": 33.2}, {"assignment": "bend of CH on two C and Ru", "at": "C166 C167 C168 C169 C170", "share_percent": 56, "mixed_with": "C–C stretch of CH on two C and Ru (35%)", "modes": 2, "harmonic_per_cm": {"r²SCAN+rVV10": 1411, "rev-vdW-DF2": 1373, "PBEsol": 1372}, "range_per_cm": [1409, 1417], "harmonic_with_D_per_cm": 1292, "normal_intensity_km_per_mol": {"r²SCAN+rVV10": 0.1, "rev-vdW-DF2": 0.1, "PBEsol": 0.1}, "in_plane_intensity_km_per_mol": {"PBEsol": 0.3}}, {"assignment": "C–C stretch of CH on two C and Ru", "at": "C167 C168 C169 C170", "share_percent": 65, "modes": 1, "harmonic_per_cm": {"r²SCAN+rVV10": 1113, "rev-vdW-DF2": 1087, "PBEsol": 1101}, "harmonic_with_D_per_cm": 1056, "normal_intensity_km_per_mol": {"r²SCAN+rVV10": 11, "rev-vdW-DF2": 20, "PBEsol": 9.9}, "in_plane_intensity_km_per_mol": {"PBEsol": 7.9}, "bond_Å": {"r²SCAN+rVV10": 1.437, "rev-vdW-DF2": 1.443, "PBEsol": 1.44}, "force_constant_eV_per_Å2": 27.2}, {"assignment": "bend of OH on two Al and Ru", "at": "O114", "share_percent": 55, "mixed_with": "bend of OH on two Al (40%)", "modes": 1, "harmonic_per_cm": {"r²SCAN+rVV10": 1100, "rev-vdW-DF2": 1092, "PBEsol": 1091}, "harmonic_with_D_per_cm": 812}, {"assignment": "bend of CH on two C and Ru", "at": "C166 C167 C168 C169 C170", "mixed_with": "C–C stretch of CH on two C and Ru (17%)", "modes": 2, "harmonic_per_cm": {"r²SCAN+rVV10": 1054, "rev-vdW-DF2": 1023, "PBEsol": 1017}, "normal_intensity_km_per_mol": {"r²SCAN+rVV10": 0.5, "rev-vdW-DF2": 2.3, "PBEsol": 1.8}, "in_plane_intensity_km_per_mol": {"PBEsol": 10}}, {"assignment": "bend of OH on two Al and Ru", "at": "O128", "modes": 1, "harmonic_per_cm": {"r²SCAN+rVV10": 1036, "rev-vdW-DF2": 1031, "PBEsol": 1027}, "harmonic_with_D_per_cm": 770}, {"assignment": "bend of CH on two C and Ru", "at": "C166 C167 C168 C169 C170", "share_percent": 54, "mixed_with": "C–C stretch of CH on two C and Ru (37%)", "modes": 2, "harmonic_per_cm": {"r²SCAN+rVV10": 997, "rev-vdW-DF2": 970, "PBEsol": 970}, "range_per_cm": [994, 1000], "harmonic_with_D_per_cm": 770, "normal_intensity_km_per_mol": {"r²SCAN+rVV10": 0.2, "rev-vdW-DF2": 0.3, "PBEsol": 0.2}, "in_plane_intensity_km_per_mol": {"PBEsol": 41}}, {"assignment": "bend of OH on two Al and Ru", "at": "O114 O128", "share_percent": 67, "mixed_with": "bend of OH on two Al (17%)", "modes": 2, "harmonic_per_cm": {"r²SCAN+rVV10": 885, "rev-vdW-DF2": 859, "PBEsol": 853}, "range_per_cm": [882, 899], "by_field_per_cm": {"normal": 897, "in_plane": 883}}, {"assignment": "bend of CH on two C and Ru", "at": "C167 C169 C170", "share_percent": 78, "modes": 2, "harmonic_per_cm": {"r²SCAN+rVV10": 874, "rev-vdW-DF2": 846, "PBEsol": 847}, "range_per_cm": [867, 875]}, {"assignment": "bend of OH on two Al", "at": "O122", "share_percent": 80, "coupling_percent": 6, "modes": 1, "harmonic_per_cm": {"r²SCAN+rVV10": 802, "rev-vdW-DF2": 783, "PBEsol": 772}}, {"assignment": "Al–O stretch of O on two Al and Ru", "at": "O121", "share_percent": 61, "mixed_with": "Ru–O stretch of O on two Al and Ru (16%)", "modes": 1, "harmonic_per_cm": {"r²SCAN+rVV10": 774, "rev-vdW-DF2": 750, "PBEsol": 746}, "harmonic_with_D_per_cm": 784, "bond_Å": {"r²SCAN+rVV10": 1.771, "rev-vdW-DF2": 1.782, "PBEsol": 1.783}, "force_constant_eV_per_Å2": 13.2}, {"assignment": "Al–O stretch of OH on two Al and Ru", "at": "O114", "share_percent": 79, "coupling_percent": 6, "modes": 1, "harmonic_per_cm": {"r²SCAN+rVV10": 664, "rev-vdW-DF2": 648, "PBEsol": 645}, "harmonic_with_D_per_cm": 660, "bond_Å": {"r²SCAN+rVV10": 1.834, "rev-vdW-DF2": 1.845, "PBEsol": 1.844}, "force_constant_eV_per_Å2": 8.9}, {"assignment": "symmetric Al–O stretch of OH on two Al and Ru", "at": "O128", "share_percent": 54, "mixed_with": "Al–O stretch of O on two Al and Ru (22%)", "coupling_percent": 6, "modes": 1, "harmonic_per_cm": {"r²SCAN+rVV10": 646, "rev-vdW-DF2": 630, "PBEsol": 624}, "bond_Å": {"r²SCAN+rVV10": 1.855, "rev-vdW-DF2": 1.864, "PBEsol": 1.866}, "force_constant_eV_per_Å2": 8.0}, {"assignment": "Al–O stretch of OH on two Al", "at": "O133", "share_percent": 57, "coupling_percent": 8, "modes": 1, "harmonic_per_cm": {"r²SCAN+rVV10": 628, "rev-vdW-DF2": 616, "PBEsol": 612}, "normal_intensity_km_per_mol": {"r²SCAN+rVV10": 1.0, "rev-vdW-DF2": 1.7, "PBEsol": 0.2}, "bond_Å": {"r²SCAN+rVV10": 1.826, "rev-vdW-DF2": 1.835, "PBEsol": 1.835}, "force_constant_eV_per_Å2": 9.8}, {"assignment": "bend of OH on two Al", "at": "O133", "share_percent": 44, "mixed_with": "bend of OH on two Al and Ru (32%)", "coupling_percent": 7, "modes": 1, "harmonic_per_cm": {"r²SCAN+rVV10": 592, "rev-vdW-DF2": 597, "PBEsol": 620}}, {"assignment": "skeletal bend at CH on two C and Ru", "at": "C166 C167 C168 C169", "share_percent": 56, "mixed_with": "antisymmetric Ru–C stretch of CH on two C and Ru (31%)", "modes": 2, "harmonic_per_cm": {"r²SCAN+rVV10": 579, "rev-vdW-DF2": 557, "PBEsol": 563}, "harmonic_with_D_per_cm": 512}, {"assignment": "antisymmetric Ru–C stretch of CH on two C and Ru", "at": "C166 C167 C168 C169 C170", "share_percent": 57, "coupling_percent": 6, "modes": 2, "harmonic_per_cm": {"r²SCAN+rVV10": 451, "rev-vdW-DF2": 440, "PBEsol": 457}, "range_per_cm": [448, 467], "harmonic_with_D_per_cm": 428, "normal_intensity_km_per_mol": {"r²SCAN+rVV10": 0.1, "rev-vdW-DF2": 0.0, "PBEsol": 1.0}, "bond_Å": {"r²SCAN+rVV10": 2.105, "rev-vdW-DF2": 2.113, "PBEsol": 2.095}, "force_constant_eV_per_Å2": 8.8}, {"assignment": "symmetric Ru–C stretch of CH on two C and Ru", "at": "C166 C167 C168 C169 C170", "share_percent": 55, "coupling_percent": 10, "modes": 1, "harmonic_per_cm": {"r²SCAN+rVV10": 430, "rev-vdW-DF2": 422, "PBEsol": 431}, "harmonic_with_D_per_cm": 410, "bond_Å": {"r²SCAN+rVV10": 2.11, "rev-vdW-DF2": 2.118, "PBEsol": 2.1}, "force_constant_eV_per_Å2": 8.7}], "strongest_left_out_for_their_coupling": ["skeletal bend at Al on six O", "Al–O stretch of OH on two Al", "Al–O stretch of O on two Al and Ru", "Ru–O stretch of OH on two Al and Ru", "Al–O stretch of OH on two Al and Ru", "skeletal bend at OH on two Al"]}, "difference_spectrum": {"about": "r²SCAN+rVV10's harmonic spectrum of the moving groups alone, after the step less before, for a field along the normal, with Gaussian lines 20 cm⁻¹ wide at half height. These are its largest peaks above 1150 cm⁻¹ that come from the bands given, each as the km/mol of one line of the same height. A band that only shifts makes a loss beside a gain, though one of the two can be too low or too weak to be listed. Gases aren't included. Nor are any groups that were held, whose intensities can change by as much or more, as an adsorbate screens or turns them.", "peaks": [{"per_cm": 3865, "mostly": "O–H stretch of OH on two Al"}, {"per_cm": 3817, "mostly": "O–H stretch of OH on two Al"}, {"per_cm": 3800, "mostly": "O–H stretch of OH on two Al"}, {"per_cm": 3644, "mostly": "O–H stretch of hydrogen-bonded OH on two Al and Ru"}, {"per_cm": 3511, "mostly": "O–H stretch of hydrogen-bonded OH on two Al and Ru"}, {"per_cm": 3209, "gain": 4.2, "mostly": "C–H stretch of CH on two C and Ru"}], "held_groups": "By PBEsol's forces in fields of ±0.1 V/Å, and with each bond as a local mode, the held bonds' stretches' summed normal intensity goes from 96 to 85 km/mol for 16 O–H."}, "run_times": ["r²SCAN+rVV10 relaxation in VASP, after a rough warm-up in PBEsol, 2 runs (154 to 164 atoms): 2,352 to 2,614 s each on 32 vCPUs (AMD EPYC).", "r²SCAN+rVV10 force constants and dipole derivatives by finite differences in VASP, after a rough warm-up in PBEsol, 10 runs (154 to 164 atoms): 2,465 to 8,690 s each on 32 vCPUs (AMD EPYC).", "rev-vdW-DF2 relaxation in VASP, after a rough warm-up in PBEsol, 2 runs (154 to 164 atoms): 1,720 to 1,733 s each on 16 vCPUs (AMD EPYC, Intel Xeon).", "rev-vdW-DF2 force constants and dipole derivatives by finite differences in VASP, after a rough warm-up in PBEsol, 7 runs (154 to 164 atoms): 1,138 to 15,038 s each on 16 vCPUs (AMD EPYC).", "PBEsol relaxation in VASP, after a rough warm-up in PBEsol, 2 runs (154 to 164 atoms): 1,087 to 1,929 s each on 16 vCPUs (AMD EPYC, Intel Xeon).", "PBEsol force constants and dipole derivatives by finite differences in VASP, after a rough warm-up in PBEsol, 7 runs (154 to 164 atoms): 1,126 to 7,086 s each on 16 vCPUs (AMD EPYC).", "PBEsol Born charges by perturbation theory in VASP, after a rough warm-up in PBEsol, 2 runs (154 to 164 atoms): 4,507 to 4,654 s each on 16 vCPUs (AMD EPYC).", "PBEsol forces in two fields along the normal in VASP, after a rough warm-up in PBEsol, 2 runs (154 to 164 atoms): 464 to 1,254 s each on 16 vCPUs (AMD EPYC)."]}